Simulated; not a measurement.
{"formula": "Y2ScP2", "space_group": "P4/mbm", "property": "relaxed structure and formation energy", "method": {"name": "r²SCAN", "program": "dft", "known_error": "On compounds other than oxides and halides in our tests, it missed measured formation enthalpies by 0.06 eV per atom and volumes by 1.6% on average. Its competing phases and elements may have used any of our builds. Put on one zero, their energies agreed within 0.13 meV per atom in nine of ten, but about one magnetic run in fifty ended in another state."}, "notes": ["A learned potential took the relaxation's first steps, and DFT finished it. No distortion of lower symmetry was looked for, except any that an order of spins or orbitals brings, so the crystal may be unstable against one.", "The hull is built from a list of measured and predicted phases of these elements, in the same method. Most of those were relaxed by a learned potential and then loosely by DFT, which in a few left the potential's cell as it was.", "In our tests the cohesive energies of 22 transition metals missed by 0.4 eV per atom on average, and a compound carries its elements' errors in proportion.", "The states at the Fermi level are averaged over about 0.1 eV.", "Our list of phases has no other structure of this formula, so none was compared."], "caution": "Some of these results are doubtful; see the notes after them.", "structure": {"cell": {"a": 7.371, "c": 3.9}, "sites": [["Y", "4g", 0.1552, 0.6552, 0], ["Sc", "2b", 0, 0, 0.5], ["P", "4h", 0.3445, 0.8445, 0.5]], "relaxed_in": "r²SCAN", "before_relaxation": {"source": "a calculated one from the Alexandria database", "space_group": "P4/mbm", "cell": {"a": 7.368, "c": 3.9}, "sites": [["Y", "4g", 0.156, 0.656, 0], ["Sc", "2b", 0, 0, 0.5], ["P", "4h", 0.3468, 0.8468, 0.5]]}}, "values": {"formation_energy_eV_per_atom": -1.427, "energy_above_hull_meV_per_atom": 71, "cohesive_energy_eV_per_atom": 5.23, "band_gap_eV": 0.0, "states_at_fermi_level_per_eV_per_atom": 0.77, "unenhanced_sommerfeld_coefficient_mJ_per_K2_per_mol_of_atoms": 1.82, "density_g_per_cm3": 4.46, "volume_Å3_per_atom": 21.19, "magnetic_order": "none", "kind_of_order_is_decided_in_this_method": false, "list_of_orders": [{"order": "parallel spins", "energy_meV_per_magnetic_atom": -3.1}, {"order": "no moments", "energy_meV_per_magnetic_atom": 0}], "dimensions_of_bonding": 3, "is_polar": false, "nearest_neighbours_Å": {"Y–P": 2.77, "Sc–P": 2.79}, "neighbours": {"Y": "6 P (2 at 2.77 and 4 at 3.01 Å), 1 Y at 3.23 Å and 4 Sc at 3.40 Å [distorted YP₆ trigonal prism]", "Sc": "4 P at 2.79 Å and 8 Y at 3.40 Å", "P": "6 Y (2 at 2.77 and 4 at 3.01 Å) and 2 Sc at 2.79 Å"}, "shortest_distances_of_other_pairs_Å": {"Sc–Sc": 3.9}, "lowest_mixture_of_other_formulas": [{"formula": "YP", "space_group": "Fm-3m", "share_of_atoms": 0.8, "formation_energy_eV_per_atom": -1.872, "structure_is_from": "the Materials Project"}, {"formula": "Sc", "share_of_atoms": 0.2}], "energy_above_that_mixture_meV_per_atom": 71}, "notes_on_the_results": {"notes": ["Through its 6 P, Y shares faces with 3 Y, edges with 6 Y and 4 Sc, and corners with 8 Y (Y–P–Y 147°) and 4 Sc. Through its 4 P, Sc shares edges with 8 Y, and corners with 8 Y and 4 Sc (Sc–P–Sc 139°).", "The formation energy is relative to hcp Y (ferromagnetic in r²SCAN, unlike the real metal; the moments lower that metal by about 40 meV per Y atom), hcp Sc (ferromagnetic in r²SCAN, unlike the real metal; the moments lower that metal by about 40 meV per Sc atom) and black P (measured enthalpies usually start from red P or else from white P, which lies higher).", "The magnetic order is undecided, since the lowest states are too close to rank with confidence. One of them has a net moment of 0.4 μB per formula unit, and the values are for another.", "This is the lowest state found from eight collinear starts. The list's distances and energies, per Sc, are from rougher runs with fewer k-points, on the structure relaxed from parallel spins. The differences below zero are too small for those runs to tell, and the lowest had no final run."]}, "run_times": {"relaxation_and_ground_state": ["The learned potential PET-MAD, first guess at the structure, which DFT may not use (10 atoms): 17 s on 4 vCPUs (AMD EPYC).", "r²SCAN single point, 8 runs (10 atoms): from 8 s (192 k-points, light settings) to 23 s (160 k-points, spin-polarised, light settings) on 4 vCPUs (AMD EPYC), summing to 1.9 min.", "r²SCAN single point, 4 runs (20 atoms, spin-polarised, light settings): from 16 s (80 k-points) to 42 s (96 k-points) on 16 vCPUs (AMD EPYC), summing to 2.1 min.", "r²SCAN relaxation, 2 runs (10 atoms, 180 k-points, spin-polarised, 5 steps): 12 to 15 s each on 16 vCPUs (AMD EPYC).", "r²SCAN single point with band energies (10 atoms, 216 k-points, bands at 128 k-points): 10 s on 16 vCPUs (Intel Xeon).", "Together these used 52 vCPU-minutes."]}}